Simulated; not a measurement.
{"formula": "Ca3Al3NbSi2O14", "space_group": "P321", "property": "phonon spectrum", "method": {"name": "harmonic phonons by finite displacements in r²SCAN", "program": "The DFT code for the forces and phonopy 4.13 for the interpolation, with our own scripts for the force constants and sums", "known_error": "In our tests of r²SCAN on insulators without moments, the highest optical frequency at Γ, without any longitudinal shift, was typically 1.3% from the measured one (91 crystals) and the entropy at 298 K 1.2% (62), with nine in ten within about 6 and 4%, but one soft polar mode was 30% too low."}, "notes": ["The force constants are from frozen waves at 6 distinct wavevectors, on a superlattice that is at least 16 Å across.", "The LO–TO splitting is from Born charges and ε∞ found by perturbation theory with r²SCAN.", "The optical frequencies at Γ are without the shift of the longitudinal modes.", "The sums over the modes are given whether or not the crystal survives to each temperature, and leave out anharmonicity and thermal expansion.", "An instability between the calculated wavevectors could be missed, as could a weak one to a uniform strain.", "The Debye temperature is that of a Debye spectrum with the same mean frequency, and can lie far from the usual one, which rests on the sound waves.", "The dispersion's lines are in the reciprocal axes of the conventional cell, and run from Γ up to the wave that doubles the primitive cell. A point with * is interpolated, which is least sure for the lowest branches, and can make a real mode imaginary. At ζ = 0 the longitudinal modes have their shift for that direction.", "The remaining notes are on the crystal's structure and ground state.", "In a wide-gap oxide of Ti, V, Nb, Ta, Mo or W, the gap in r²SCAN is typically 0 to 15% below the measured edge of absorption, by our tests."], "structure": {"cell": {"a": 8.011, "c": 4.911}, "sites": [["Ca", "3e", 0.4232, 0, 0], ["Al", "3f", 0.7435, 0, 0.5], ["Nb", "1a", 0, 0, 0], ["Si", "2d", "1/3", "2/3", 0.4558], ["O", "2d", "1/3", "2/3", 0.7812], ["O", "6g", 0.0905, 0.2269, 0.7579], ["O", "6g", 0.155, 0.6835, 0.3197]], "relaxed_in": "r²SCAN", "starting_structure": "a calculated one from the Materials Cloud three-dimensional crystals database, as copied in the data set Massive Atomic Diversity"}, "values": {"has_imaginary_modes": false, "highest_frequency_cm-1": 1053, "optical_frequencies_at_gamma_cm-1": [72, 105, 105, 128, 148, 148, 161, 161, 177, 179, 179, 184, 193, 193, 198, 228, 228, 229, 237, 237, 257, 278, 303, 303, 318, 318, 318, 337, 337, 346, 360, 360, 387, 387, 400, 457, 457, 469, 469, 477, 495, 495, 553, 586, 586, 588, 635, 635, 647, 667, 686, 686, 702, 702, 715, 766, 766, 818, 904, 904, 920, 923, 953, 953, 997, 999], "highest_longitudinal_frequency_at_gamma_cm-1": 1053, "frequencies_at_zone_boundary_cm-1": {"M": [63, 71, 87, 91, 92, 114, 117, 131, 134, 148, 158, 167, 174, 189, 199, 204, 212, 218, 219, 225, 247, 252, 260, 271, 280, 281, 291, 316, 316, 323, 331, 336, 339, 364, 365, 372, 398, 411, 441, 457, 461, 467, 499, 504, 506, 568, 587, 619, 622, 638, 643, 655, 657, 664, 669, 710, 714, 736, 768, 769, 824, 903, 917, 923, 941, 951, 993, 998, 998], "A": [83, 83, 111, 111, 122, 123, 125, 125, 141, 141, 157, 168, 168, 194, 194, 201, 207, 207, 231, 232, 232, 232, 241, 242, 242, 278, 287, 294, 294, 296, 329, 329, 353, 372, 391, 391, 398, 398, 465, 465, 473, 473, 491, 515, 515, 523, 582, 582, 607, 639, 639, 645, 670, 670, 688, 718, 718, 744, 747, 747, 881, 906, 906, 927, 932, 943, 943, 1014, 1053], "L": [88, 94, 100, 104, 110, 122, 129, 136, 150, 156, 160, 167, 173, 180, 184, 200, 201, 213, 222, 236, 236, 241, 243, 249, 263, 266, 279, 284, 288, 311, 331, 344, 344, 358, 361, 401, 408, 415, 463, 463, 473, 481, 489, 504, 513, 527, 585, 586, 621, 631, 641, 660, 666, 673, 673, 699, 722, 724, 749, 752, 878, 909, 924, 928, 929, 939, 952, 1021, 1029]}, "dispersion_cm-1": {"(ζ, 0, 0)": {"ζ = 0": [0, 0, 0, 72, 105, 122, 128, 148, 148, 161, 172, 177, 179, 179, 184, 193, 194, 198, 228, 229, 235, 237, 257, 276, 278, 303, 305, 318, 318, 322, 337, 344, 346, 360, 361, 387, 391, 400, 457, 465, 469, 477, 494, 495, 516, 553, 586, 588, 603, 635, 639, 647, 667, 686, 690, 702, 715, 750, 766, 773, 818, 904, 920, 923, 934, 953, 996, 997, 999], "ζ = 1/4*": [40, 42, 65, 85, 104, 115, 122, 132, 145, 149, 156, 173, 187, 193, 195, 196, 205, 207, 219, 230, 237, 242, 260, 267, 294, 295, 301, 302, 317, 320, 330, 339, 354, 362, 364, 379, 393, 405, 458, 458, 464, 467, 498, 498, 512, 561, 587, 600, 612, 637, 645, 648, 663, 675, 681, 706, 715, 744, 767, 771, 821, 903, 919, 923, 937, 952, 994, 997, 999], "ζ = 1/2": [63, 71, 87, 91, 92, 114, 117, 131, 134, 148, 158, 167, 174, 189, 199, 204, 212, 218, 219, 225, 247, 252, 260, 271, 280, 281, 291, 316, 316, 323, 331, 336, 339, 364, 365, 372, 398, 411, 441, 457, 461, 467, 499, 504, 506, 568, 587, 619, 622, 638, 643, 655, 657, 664, 669, 710, 714, 736, 768, 769, 824, 903, 917, 923, 941, 951, 993, 998, 998]}, "(ζ, ζ, 0)": {"ζ = 0": [0, 0, 0, 72, 105, 122, 128, 148, 148, 161, 172, 177, 179, 179, 184, 193, 194, 198, 228, 229, 235, 237, 257, 276, 278, 303, 305, 318, 318, 322, 337, 344, 346, 360, 361, 387, 391, 400, 457, 465, 469, 477, 494, 495, 516, 553, 586, 588, 603, 635, 639, 647, 667, 686, 690, 702, 715, 750, 766, 773, 818, 904, 920, 923, 934, 953, 996, 997, 999], "ζ = 1/3*": [54, 54, 67, 103, 113, 113, 127, 139, 139, 160, 160, 164, 170, 192, 192, 196, 211, 211, 216, 230, 230, 241, 276, 276, 285, 285, 287, 324, 324, 334, 334, 334, 334, 356, 356, 374, 401, 401, 438, 461, 461, 464, 500, 505, 505, 572, 587, 626, 626, 639, 639, 656, 660, 660, 662, 714, 722, 722, 768, 768, 826, 900, 920, 920, 949, 949, 991, 998, 998], "ζ = 1/2": [63, 71, 87, 91, 92, 114, 117, 131, 134, 148, 158, 167, 174, 189, 199, 204, 212, 218, 219, 225, 247, 252, 260, 271, 280, 281, 291, 316, 316, 323, 331, 336, 339, 364, 365, 372, 398, 411, 441, 457, 461, 467, 499, 504, 506, 568, 587, 619, 622, 638, 643, 655, 657, 664, 669, 710, 714, 736, 768, 769, 824, 903, 917, 923, 941, 951, 993, 998, 998]}, "(0, 0, ζ)": {"ζ = 0": [0, 0, 0, 85, 105, 105, 145, 148, 148, 161, 161, 179, 179, 184, 184, 193, 193, 216, 228, 228, 229, 237, 237, 257, 278, 303, 303, 318, 318, 337, 337, 344, 360, 360, 361, 387, 387, 414, 457, 457, 469, 469, 477, 495, 495, 586, 586, 586, 588, 635, 635, 647, 669, 686, 686, 702, 702, 766, 766, 810, 818, 904, 904, 920, 937, 953, 953, 999, 1053], "ζ = 1/4": [56, 62, 95, 104, 105, 131, 135, 143, 144, 145, 161, 168, 174, 181, 192, 194, 195, 206, 223, 224, 236, 238, 240, 261, 267, 276, 279, 300, 305, 329, 334, 336, 357, 378, 389, 390, 390, 395, 460, 464, 469, 470, 487, 500, 510, 541, 577, 593, 606, 633, 643, 650, 676, 677, 677, 700, 718, 745, 766, 768, 860, 904, 905, 924, 935, 948, 949, 1006, 1053], "ζ = 1/2": [83, 83, 111, 111, 122, 123, 125, 125, 141, 141, 157, 168, 168, 194, 194, 201, 207, 207, 231, 232, 232, 232, 241, 242, 242, 278, 287, 294, 294, 296, 329, 329, 353, 372, 391, 391, 398, 398, 465, 465, 473, 473, 491, 515, 515, 523, 582, 582, 607, 639, 639, 645, 670, 670, 688, 718, 718, 744, 747, 747, 881, 906, 906, 927, 932, 943, 943, 1014, 1053]}}, "density_of_states": {"bin_width_cm-1": 100, "percent_of_modes": [5, 18, 18, 12, 10, 6, 11, 7, 1, 9, 3]}, "mean_frequency_cm-1": 443, "mean_frequency_by_element_cm-1": {"Ca": 193, "Al": 457, "Nb": 255, "Si": 593, "O": 486}, "debye_temperature_of_the_mean_frequency_K": 850, "widest_gap_cm-1": 23, "branch_groups": [{"branches": 38, "range_cm-1": [0, 415], "kinetic_energy_percent": {"O": 52, "Ca": 23, "Al": 13}}, {"branches": 17, "range_cm-1": [438, 690], "kinetic_energy_percent": {"O": 73, "Al": 13}}, {"branches": 5, "range_cm-1": [697, 810], "kinetic_energy_percent": {"O": 71, "Al": 27}}, {"branches": 1, "range_cm-1": [818, 881], "kinetic_energy_percent": {"O": 79, "Al": 19}}, {"branches": 8, "range_cm-1": [900, 1053], "kinetic_energy_percent": {"O": 70, "Si": 27}}], "zero_point_energy_meV_per_atom": 82.4, "vibrational_free_energy_meV_per_atom": {"50 K": 82, "100 K": 81, "200 K": 74, "298 K": 60, "600 K": -16, "1000 K": -168}, "vibrational_entropy_J_per_K_mol_atoms": {"50 K": 0.9, "100 K": 3.8, "200 K": 10.6, "298 K": 16.6, "600 K": 30.5, "1000 K": 42.3}, "isochoric_heat_capacity_J_per_K_mol_atoms": {"50 K": 2.2, "100 K": 6.6, "200 K": 13.1, "298 K": 17.1, "600 K": 22.2, "1000 K": 23.8}, "isochoric_specific_heat_at_298_K_J_per_g_K": 0.685, "mean_on_site_force_constant_N_per_m": {"Ca": 108, "Al": 415, "Nb": 520, "Si": 758, "O": 289}, "rms_displacement_along_one_axis_at_298_K_Å": {"Ca": 0.097, "Al": 0.074, "Nb": 0.067, "Si": 0.072, "O": 0.093}, "rms_displacement_along_one_axis_at_0_K_Å": {"Ca": 0.052, "Al": 0.045, "Nb": 0.033, "Si": 0.042, "O": 0.058}, "rms_displacement_by_axis_at_298_K_Å": {"Ca": {"c": 0.085, "perpendicular to c": 0.103}, "Al": {"c": 0.07, "perpendicular to c": 0.076}, "Nb": {"c": 0.06, "perpendicular to c": 0.071}, "Si": {"c": 0.069, "perpendicular to c": 0.074}, "O": {"c": 0.086, "perpendicular to c": 0.097}}}, "ground_state": {"method": "r²SCAN", "program": "dft", "energy_above_hull_meV_per_atom": 17, "magnetic_order": "none"}, "notes_on_the_results": {"notes": ["The zone's boundary is listed only where a wave doubles the cell. The softest mode there has 35% of its kinetic energy on O, 33% on Ca, 17% on Nb and 11% on Al."]}, "run_times": {"this_property": ["r²SCAN single point (23 atoms, 96 k-points): 39 s on 4 vCPUs (Intel Xeon Platinum 8488C).", "r²SCAN single point, 139 runs: from 8 s (23 atoms, 96 k-points) to 1.9 min (92 atoms, 24 k-points) on 16 vCPUs, summing to 85 min.", "r²SCAN single point, 17 runs: from 3 s (46 atoms, 48 k-points) to 4 s (92 atoms, 24 k-points) on one H100 GPU, summing to 61 s.", "r²SCAN DFPT permittivity and Born charges with their ground state (23 atoms, 36 k-points, further k-points of its own for the field's response): 13 s on 16 vCPUs (AMD EPYC).", "phonopy, phonon spectrum and thermal properties from given force constants (23 atoms): 8 s on 4 vCPUs (AMD EPYC).", "phonopy, phonon density of states from given force constants (23 atoms): 7 s on 4 vCPUs (Intel Xeon).", "phonopy, phonon dispersion from given force constants (23 atoms): 2 s on 4 vCPUs (AMD EPYC).", "Together these used 23 vCPU-hours and 61 s of an H100."]}}